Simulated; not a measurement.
{"formula": "CoRh2Se6", "space_group": "C2/m", "property": "band gap", "method": {"name": "HSE06, without phonons or spin–orbit coupling", "program": "dft", "known_error": "In our tests HSE06 left no gap in two magnets that are measured to have one of about 1 eV or more."}, "notes": ["The calculation keeps the crystal's symmetry, so it could miss a gap that needs orbitals or charges to order, or atoms to pair.", "The remaining notes are on the crystal's structure and ground state.", "Without a U, r²SCAN can turn an insulating sulfide or selenide with moments into a metal, as r²SCAN did GaV₄S₈ in our tests, though most such metals had no gap in HSE06 either.", "r²SCAN can give a metal moments that are too large, or that the real one lacks, and can choose the wrong order."], "caution": "The crystal's structure or ground state is in some doubt; see the notes after the results.", "values": {"band_gap_eV": 0.0, "sizes_of_the_largest_moments_within_atomic_spheres_μB": {"Co": 1.09}}, "structure": {"cell": {"a": 18.401, "b": 3.687, "c": 4.936, "beta": 90.14}, "sites": [["Co", "2a", 0, 0, 0], ["Rh", "4i", 0.3421, 0, 0.4784], ["Se", "4i", 0.1185, 0, 0.8125], ["Se", "4i", 0.2161, 0, 0.2604], ["Se", "4i", 0.4604, 0, 0.7086]], "relaxed_in": "r²SCAN", "starting_structure": "a calculated one from the Open Quantum Materials Database"}, "ground_state": {"method": "r²SCAN", "program": "dft", "energy_above_hull_meV_per_atom": 21, "band_gap_eV": 0.0, "magnetic_order": "antiferromagnetic", "kind_of_order_is_decided_in_this_method": false}, "notes_on_the_results": {"notes": ["The remaining notes are on the crystal's structure and ground state.", "The magnetic order is undecided, since the lowest states are too close to rank with confidence."]}, "run_times": {"this_property": ["HSE06 single point with band energies, 2 runs (18 atoms, 50 k-points, bands at 12 k-points, spin-polarised): 91 to 95 s each on 32 vCPUs (AMD EPYC).", "PBEsol+U single point, 2 runs (18 atoms, 12 k-points, spin-polarised): 8 to 11 s each on 4 vCPUs (AMD EPYC).", "PBEsol+U search for the lowest filling of the orbitals (18 atoms, 12 k-points, spin-polarised, light settings): 47 s on 4 vCPUs (AMD EPYC).", "Together these used 1.7 vCPU-hours."]}}